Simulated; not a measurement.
{"material": "amorphous Si₅₂B₂₅Zr₂₃ oxide", "nominal_atomic_percent": {"B": 8.7, "O": 65.22, "Si": 18.09, "Zr": 8.0}, "how_its_cells_were_made": "The learned potential PET-MAD-S 1.6 cooled 6 melts of about 100 atoms (starting temperature 4300 to 4500 K) at 120 K/ps, with its pressure corrected to DFT's, to 45% of their starting temperature, and then to 300 K in a few ps. VASP, in r²SCAN+rVV10 without spin, then relaxed each glass's atoms and volume at 0 K. Springs kept the hot anions from pairing. So fast a quench leaves more disorder than a real glass has, and the composition may really crystallise or unmix.", "cell": "Number 6 of 6. One cell's values scatter about the glass's.", "atoms_in_the_cell": {"B": 8, "O": 64, "Si": 18, "Zr": 8}, "structure": {"method": "A learned potential's quench, last relaxed in r²SCAN+rVV10 by our DFT code.", "cubic_cell_side_angstrom": 11.177, "positions_angstrom": {"B": [[1.14, 8.02, 5.77], [4.91, 5.81, 10.95], [10.64, 1.13, 10.91], [3.01, 6.48, 6.28], [3.48, 10.67, 4.03], [7.57, 4.83, 0.44], [1.24, 10.05, 9.57], [0.61, 4.96, 1.49]], "O": [[5.2, 4.25, 5.75], [10.02, 0.42, 9.94], [10.53, 0.28, 6.5], [2.06, 6.35, 9.25], [3.27, 5.96, 5.07], [6.82, 4.44, 1.52], [7.06, 0.5, 0.44], [9.17, 8.2, 7.9], [7.56, 4.11, 10.45], [6.41, 4.02, 8.03], [7.58, 1.9, 8.92], [6.63, 0.16, 3.64], [9.49, 7.66, 3.61], [5.26, 2.82, 10.03], [1.9, 1.59, 6.37], [5.78, 9.42, 0.02], [6.68, 8.23, 8.99], [10.29, 7.65, 0.96], [0.59, 2.45, 4.23], [3.92, 6.45, 7.3], [0.49, 1.98, 10.61], [4.81, 2.6, 1.96], [0.56, 4.27, 8.96], [0.34, 9.03, 9.77], [8.88, 9.88, 2.26], [6.0, 10.15, 6.0], [1.02, 5.41, 0.25], [8.75, 8.56, 10.49], [10.21, 6.49, 9.77], [2.39, 1.65, 1.14], [3.83, 3.43, 7.9], [9.01, 9.8, 5.01], [4.48, 4.97, 0.72], [10.51, 5.72, 7.18], [3.47, 0.62, 3.23], [1.02, 4.02, 6.33], [0.4, 8.88, 6.53], [1.82, 7.11, 6.6], [10.4, 0.71, 1.05], [6.97, 8.77, 3.85], [2.53, 10.46, 4.98], [8.68, 2.44, 2.23], [0.62, 9.39, 1.93], [5.52, 1.81, 6.84], [4.51, 9.76, 3.89], [8.34, 5.97, 0.49], [5.68, 6.91, 0.02], [2.98, 3.4, 4.66], [4.49, 0.32, 0.72], [10.05, 2.97, 7.6], [8.17, 0.82, 6.41], [1.79, 10.42, 8.4], [0.78, 5.79, 2.54], [3.0, 1.51, 9.66], [8.08, 10.45, 8.52], [4.54, 5.6, 9.64], [5.51, 0.01, 9.35], [1.46, 10.8, 10.75], [0.01, 3.76, 1.63], [1.24, 8.0, 4.45], [2.74, 3.9, 10.26], [4.81, 4.83, 3.28], [4.11, 8.12, 9.44], [9.54, 0.88, 3.99]], "Si": [[5.25, 3.38, 7.08], [8.17, 8.9, 8.93], [5.73, 11.03, 10.95], [3.85, 1.3, 1.82], [9.29, 0.15, 5.4], [5.58, 8.21, 10.19], [1.63, 2.85, 5.39], [4.05, 4.6, 4.67], [3.74, 2.94, 9.44], [6.73, 3.21, 9.4], [1.55, 4.95, 10.0], [6.03, 10.0, 4.38], [11.07, 4.24, 7.48], [5.26, 4.17, 1.89], [8.58, 8.98, 3.65], [1.93, 1.22, 10.82], [9.34, 7.03, 10.99], [3.63, 6.68, 8.86]], "Zr": [[0.15, 7.62, 2.86], [10.92, 7.4, 8.13], [6.37, 0.18, 7.53], [10.57, 9.69, 0.53], [9.32, 1.23, 8.14], [1.36, 10.89, 6.51], [7.94, 0.62, 2.23], [10.59, 2.22, 2.65]]}}, "density": {"method": "The volume that VASP's r²SCAN+rVV10 gave after the learned potential's quench.", "known_error": "It was 4% from the measured density (root mean square) in 45 oxide glasses and dense films.", "g_per_cm3": 2.79}, "thermal_conductivity": {"method": "Calculated by the harmonic theory of Allen and Feldman, in r²SCAN+rVV10 without spin, by our plane-wave PAW DFT code. That relaxed the cell's atoms again at its volume, to 0.003 eV/Å, and found its force constants by perturbation theory, at 500 eV and Γ. They were interpolated to 4×4×4 wavevectors, with the long-ranged forces of the Born charges. A mode's diffusivity sums its couplings to the others by the heat flux, and we gave that sum's delta function a Gaussian's standard deviation of 1.5 meV, which is four spacings of the lower half of the modes. The modes have Bose–Einstein statistics, and the structure is frozen at every temperature. Anharmonicity, the long free paths of sound waves, any electrons' heat and a film's interfaces are left out.", "known_error": "It usually reads low, and it failed its check on films. For about 55 bulk oxide glasses at room temperature, it gave a median 0.8 of the measured value, and 0.65 to 1.1 for eight in ten. About a quarter of those were measured as diffusivities, which we multiplied by our own heat capacities. For 19 oxide and nitride films the median was 0.8 too, but that range was 0.5 to 1.6, and it predicted the changes between one laboratory's films no better than assuming none. In–Zn and In–Ga–Zn oxides read 0.45 to 0.75, and no oxide of Hf or Zr could be checked. Other temperatures are nearly unchecked, and the cold values can be much lower still, as Si₃N₄'s was at 100 K.", "at_300_k_w_per_m_k": 0.623, "along_x_y_and_z_at_300_k_w_per_m_k": [0.55, 0.597, 0.722], "by_temperature_w_per_m_k": {"100 K": 0.342, "150 K": 0.452, "200 K": 0.527, "250 K": 0.581, "300 K": 0.623, "400 K": 0.683, "500 K": 0.723, "600 K": 0.751}}, "dielectric_response": {"method": "Perturbation theory in r²SCAN+rVV10 by our DFT code, on a shifted 2×2×2 mesh, with the ions' part from the harmonic modes at Γ. One soft mode can dominate that part in a cell.", "known_error": "These weren't themselves checked against measurements. In 356 oxide cells both constants were a median 2% above those of a method in VASP, whose static constant erred by about 25% against measured oxides. That one was 1.6 to 1.8 times too high for five of nine films with much La or Zr, and only 0.4 to 0.6 of the four highest measured constants, those of Nb₂O₅, SrTa₂O₆, LaLuO₃ and a bismuth borate.", "electronic_dielectric_constant": 2.58, "static_dielectric_constant": 5.84, "mean_born_charges_e": {"B": 2.38, "O": -1.79, "Si": 3.38, "Zr": 4.38}}, "run_times": ["r²SCAN+rVV10 relaxation, perturbation theory with a field and Allen–Feldman sums in our DFT code (98 atoms): 424 s on 16 vCPUs (AMD EPYC)."]}